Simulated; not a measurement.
{"formula": "Ba2Ag2SbP", "space_group": "P-6m2", "property": "refractive index and optical absorption", "method": {"name": "r²SCAN+rVV10 by independent particles, moved to HSE06's gap, without excitons, local fields, phonons or spin–orbit coupling", "program": "dft", "known_error": "In our tests on 54 crystals with direct gaps over 1.2 eV, it missed the refractive index measured below the gap by 3% on average, while Abbe numbers were about a quarter too high, and absorption near the edge was often only half the measured."}, "notes": ["The onsets share the error of HSE06's gap. In our tests on 80 compounds of Cu or Ag, HSE06 missed the measured gap by 0.35 eV on average, and was usually too narrow.", "The remaining notes are on the crystal's structure and ground state.", "The ground state's two gaps alone don't show whether spin–orbit coupling has inverted the bands.", "With spin–orbit coupling a gap in r²SCAN+rVV10 is usually too narrow, unless the bands are inverted, so it needn't be nearer the real one than the gap without."], "caution": "Some of these results are doubtful; see the notes after them.", "structure": {"cell": {"a": 4.683, "c": 9.009}, "sites": [["Ba", "2g", 0, 0, 0.2375], ["Ag", "1c", "1/3", "2/3", 0], ["Ag", "1f", "2/3", "1/3", 0.5], ["Sb", "1d", "1/3", "2/3", 0.5], ["P", "1e", "2/3", "1/3", 0]], "relaxed_in": "r²SCAN+rVV10", "starting_structure": "a calculated one from the Open Quantum Materials Database"}, "values": {"refractive_index_at_long_wavelengths": 3.38, "electronic_permittivity": 11.4, "refractive_index_at_589_nm": 4.68, "refractive_index_at_589_nm_by_polarisation": {"across c": 5.11, "along c": 3.75}, "birefringence_at_long_wavelengths": 0.625, "birefringence_at_589_nm": 1.354, "abbe_number": null, "onset_of_direct_absorption_at_1_per_μm_eV": 1.1, "onset_above_band_gap_eV": 0.59, "onset_of_direct_absorption_at_10_per_μm_eV": 1.86, "direct_absorption_at_589_nm_per_μm": 21, "efficiency_of_an_ideal_solar_cell_0.5_μm_thick_by_direct_absorption_percent": 11.9}, "ground_state": {"method": "r²SCAN+rVV10", "program": "dft", "energy_above_hull_meV_per_atom": 33, "magnetic_order": "none"}, "notes_on_the_results": {"notes": ["Every transition is moved up by 0.32 eV, which makes the least direct gap 0.54 eV, as in HSE06. The band gap in HSE06 is 0.51 eV, and without phonons nothing is absorbed between the two.", "The transition across r²SCAN+rVV10's least direct gap, at Γ, is allowed: its Kane energy 2|p|²/m is 1.35 eV, as a mean over polarisations (2.0 across c and 0.00 along c). That is summed over the 2 transitions within about 0.03 eV of the lowest.", "Direct absorption that is under 1 per μm, but can still matter in a thick piece, begins at the least direct gap of 0.54 eV.", "Some polarisation reaches 1 per μm at 0.57 eV, and at 1.90 eV all of them do, a spread of 1.33 eV. By axis, it is first reached at 0.57 eV across c and 1.90 eV along c. In between, the strongest absorption falls back to 1.2 per μm, at 0.82 eV.", "Up to 8 eV, the mean ε₂, smoothed, has peaks of 0.82 at 0.7 eV, 18 at 2.7 eV and 9.7 at 4.5 eV.", "Light of 589 nm lies above the direct gap, so the index there is the real part of a complex one, which we haven't tested and which can change fast with the wavelength. The mean index doesn't rise from 656 nm to 486, where it is 4.34 and 3.91, so it has no Abbe number.", "Sunlight (AM1.5G) offers 66.5 mA/cm² above the band gap of 0.51 eV, of which a film 500 nm thick on a mirror, with no reflection at its front, absorbs 52.6. With only the radiative loss of a perfect absorber with that gap, a film's efficiency would be 11.9%. That is as uncertain as the absorption near the edge.", "The shift exceeds the gap that it corrects, so the strength of the absorption near the edge is uncertain. If p, d or f levels of Sb form a band edge, spin–orbit coupling mixes them, which can shrink the spread between polarisations.", "Spin–orbit coupling, which is left out, narrows the least direct gap by 0.14 eV, and may move the onsets by as much.", "The remaining notes are on the crystal's structure and ground state.", "In r²SCAN+rVV10, a gap as narrow as this crystal's is often half the real one, or less."]}, "run_times": {"this_property": ["HSE06 single point with band energies, 2 runs (6 atoms, 108 k-points): 21 s (bands at 2 k-points) and 31 s (bands at 3 k-points) on 16 vCPUs (AMD EPYC).", "r²SCAN+rVV10 single point with independent-particle optics, 2 runs (6 atoms, 256 k-points): 26 s (1 k-point for the optics, 19 empty bands) and 4.9 min (41 empty bands) on 4 vCPUs (AMD EPYC).", "Together these used 35 vCPU-minutes."]}}